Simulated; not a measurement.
{"formula": "Ti6MoGa", "space_group": "P-6m2", "property": "plasma frequency and Fermi velocity", "method": {"name": "r²SCAN", "program": "The DFT code and BoltzTraP2 26.3.1", "known_error": "In our tests on 28 metals, its plasma frequencies missed the measured ones by 13% in the median and were mostly too high, most of all in the magnets Fe and FeSn, at 1.7 and 2.6 times the measured."}, "notes": ["BoltzTraP2 interpolated the bands from 152 irreducible k-points. The sums over the Fermi surface are at 300 K, without spin–orbit coupling. The plasma frequency is Drude's, unscreened. All electrons are taken to have one mean free path λ, which isn't calculated. Correlations that make electrons heavier are left out."], "values": {"plasma_frequency_eV": 3.06, "rms_fermi_velocity_1e5_m_per_s": 2.54, "resistivity_times_mean_free_path_1e-16_ohm_m2": 14.5, "lowest_plasma_frequency_eV": 2.47, "highest_plasma_frequency_eV": 3.32, "resistivity_times_mean_free_path_along_best_axis_1e-16_ohm_m2": 13.1, "resistivity_times_mean_free_path_along_worst_axis_1e-16_ohm_m2": 18.6}, "structure": {"cell": {"a": 5.739, "c": 4.645}, "sites": [["Ti", "3j", 0.4962, 0.5038, 0], ["Ti", "3k", 0.8376, 0.1624, 0.5], ["Mo", "1a", 0, 0, 0], ["Ga", "1d", "1/3", "2/3", 0.5]], "relaxed_in": "r²SCAN", "starting_structure": "a calculated one from the Open Quantum Materials Database"}, "ground_state": {"method": "r²SCAN", "program": "dft", "energy_above_hull_meV_per_atom": 130, "magnetic_order": "none"}, "notes_on_the_results": {"notes": ["The plasma frequency is 3.32 eV in the ab plane and 2.47 along c, with a root mean square of 3.06. On their own k-mesh, these sums have 0.92 states per eV and atom at the Fermi level.", "The resistivity times λ is 13.1 × 10⁻¹⁶ Ω m² in the ab plane and 18.6 along c, with a harmonic mean of 14.5."]}, "run_times": {"this_property": ["r²SCAN single point with band energies, 2 runs (8 atoms, 441 k-points): 17 s (bands at 60 k-points) and 22 s (bands at 152 k-points) on 4 vCPUs (Intel Xeon).", "r²SCAN single point with band energies (8 atoms, 441 k-points, bands at 320 k-points): 14 s on 16 vCPUs (AMD EPYC).", "BoltzTraP2, band interpolation and Boltzmann transport, 2 runs (8 atoms, 7 bands): 4 s (152 irreducible k-points) and 5 s (60 irreducible k-points) on 4 vCPUs (AMD EPYC).", "Together these used 6.9 vCPU-minutes."]}}